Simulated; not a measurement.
{"formula": "B2H6", "space_group": "P2_1/c", "property": "refractive index and optical absorption", "method": {"name": "r²SCAN+rVV10 by independent particles, moved to HSE06's gap, without excitons, local fields, phonons or spin–orbit coupling", "program": "dft", "known_error": "In our tests on three crystals of molecules or rare-gas atoms the refractive index was 6 to 9% too high, partly because their relaxed cells are denser than the measured ones."}, "notes": ["The onsets rest on HSE06's gap, which is too narrow in such crystals, and leave out excitons, which lower a real edge and so take back much of that error, or reverse it. In our two tests, that gap lay 0.3 and 0.4 eV above the measured edge of absorption.", "Coordinates of k are in the reciprocal axes of the conventional cell.", "The remaining notes are on the crystal's structure and ground state.", "In a crystal of molecules, the gap in r²SCAN+rVV10 was typically 35 to 45% narrower than by G₀W₀ in our tests."], "structure": {"cell": {"a": 4.222, "b": 6.114, "c": 6.011, "beta": 115.87}, "sites": [["B", "4e", 0.1469, 0.0437, 0.1471], ["H", "4e", 0.0992, 0.5077, 0.821], ["H", "4e", 0.143, 0.6322, 0.5202], ["H", "4e", 0.3907, 0.1544, 0.1693]], "relaxed_in": "r²SCAN+rVV10", "starting_structure": "a measured one from the Crystallography Open Database"}, "values": {"refractive_index_at_long_wavelengths": 1.52, "electronic_permittivity": 2.32, "refractive_index_at_589_nm": 1.54, "refractive_index_at_589_nm_by_polarisation": {"at 18° from a": 1.5, "along b": 1.52, "at 44° from c": 1.58}, "birefringence_at_long_wavelengths": 0.078, "birefringence_at_589_nm": 0.082, "abbe_number": 55, "onset_of_direct_absorption_at_1_per_μm_eV": 6.95, "onset_above_band_gap_eV": 0.15, "onset_of_direct_absorption_at_10_per_μm_eV": 7.24, "direct_absorption_at_589_nm_per_μm": 0, "efficiency_of_an_ideal_solar_cell_0.5_μm_thick_by_direct_absorption_percent": 0.0}, "ground_state": {"method": "r²SCAN+rVV10", "program": "dft", "energy_above_hull_meV_per_atom": 14, "magnetic_order": "none"}, "notes_on_the_results": {"notes": ["Every transition is moved up by 1.05 eV, which makes the least direct gap 6.93 eV, as in HSE06. The band gap in HSE06 is 6.80 eV, and without phonons nothing is absorbed between the two.", "The transition across r²SCAN+rVV10's least direct gap, at a point near k = (0.15, 0, −0.14), is weak: its Kane energy 2|p|²/m is 0.11 eV, as a mean over polarisations. The first transition at that point whose mean Kane energy is 1 eV or more lies 2.83 eV higher.", "Some polarisation reaches 1 per μm at 6.93 eV, and at 7.19 eV all of them do, a spread of 0.26 eV. The first polarisation lies along b and the last along c, 90° apart.", "Up to 14 eV, the mean ε₂, smoothed by 0.1 eV, has peaks of 0.87 at 7.4 eV, 2.9 at 10.1 eV, 4.6 at 11.2 eV and 5.0 at 12.8 eV.", "The remaining notes are on the crystal's structure and ground state.", "Its volume ends 12% smaller than in the measured structure from which it began. The calculation leaves out thermal and zero-point expansion."]}, "run_times": {"this_property": ["HSE06 single point with band energies (16 atoms, 45 k-points, bands at 10 k-points): 8 s on 16 vCPUs (AMD EPYC).", "r²SCAN+rVV10 single point with independent-particle optics (16 atoms, 120 k-points, 60-point k-mesh for the optics, 51 bands, k·p interpolation between the k-points): 27 s on 4 vCPUs (AMD EPYC).", "r²SCAN+rVV10 single point with independent-particle optics (16 atoms, 120 k-points, 1 k-point for the optics, 28 empty bands): 9 s on 4 vCPUs (AMD EPYC).", "Together these used 4.5 vCPU-minutes."]}}